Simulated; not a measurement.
{"formula": "AgNiO(AsO4)", "space_group": "P-1", "property": "electric field gradients and quadrupole couplings", "method": {"name": "r²SCAN+U (U = 2.4 eV on Ni)", "program": "our DFT code", "known_error": "In our tests on 74 crystals, none a known magnet or with a U, 83 quadrupole couplings lay typically 10% from the measured ones, but small ones can be far off, and in four salts with nearly degenerate d orbitals Fe's Mössbauer splittings were mostly 1.6 to 3 times too large."}, "notes": ["The gradients are for atoms at rest. Vzz is the tensor's principal value of largest size. A coupling is the size of eQVzz/h, for the isotope's tabulated quadrupole moment Q (Stone, IAEA, INDC(NDS)-0833, 2021). A site's number counts its element's sites in the structure's order.", "The gradient at Ni is less sure than the known error says. In our repeats of gradients over 0.3 × 10²¹ V/m² that passed our other checks, our DFT code's and VASP's sizes differed by over a quarter at 17 of 48 sites of Ni and 12 of 44 of Ir, against 4% of all others.", "The gradients are those of the magnetic state, whose order, uneven filling of the orbitals or slight distortion can give a site a gradient or an asymmetry that the structure's symmetry forbids. Where it makes a site's atoms differ, the largest is given. An NQR line leaves out the hyperfine field of that order, which would split it.", "The remaining notes are on the crystal's structure and ground state.", "r²SCAN+U can choose the wrong magnetic order, or give one to a crystal that really has none."], "caution": "Some of these results are doubtful; see the notes after them.", "values": {"sites": {"Ag": {"Vzz_1e21_V_per_m2": -8.32, "asymmetry": 0.57}, "Ni": {"Vzz_1e21_V_per_m2": -2.61, "asymmetry": 0.66, "isotope": "61Ni", "quadrupole_coupling_size_MHz": 10.2, "highest_NQR_line_MHz": 5.47}, "As": {"Vzz_1e21_V_per_m2": 4.02, "asymmetry": 0.7, "Vzz_axis": "at 75° to its shortest bond (to O)", "isotope": "75As", "quadrupole_coupling_size_MHz": 30.3, "highest_NQR_line_MHz": 16.3}, "O1": {"Vzz_1e21_V_per_m2": 12.8, "asymmetry": 0.91, "isotope": "17O", "quadrupole_coupling_size_MHz": 7.95, "highest_NQR_line_MHz": 2.13}, "O2": {"Vzz_1e21_V_per_m2": 12.3, "asymmetry": 0.95, "isotope": "17O", "quadrupole_coupling_size_MHz": 7.6, "highest_NQR_line_MHz": 2.03}, "O3": {"Vzz_1e21_V_per_m2": -14.5, "asymmetry": 0.47, "isotope": "17O", "quadrupole_coupling_size_MHz": 8.97, "highest_NQR_line_MHz": 2.59}, "O4": {"Vzz_1e21_V_per_m2": 13.9, "asymmetry": 0.61, "isotope": "17O", "quadrupole_coupling_size_MHz": 8.61, "highest_NQR_line_MHz": 2.43}, "O5": {"Vzz_1e21_V_per_m2": 11.8, "asymmetry": 0.86, "isotope": "17O", "quadrupole_coupling_size_MHz": 7.33, "highest_NQR_line_MHz": 1.98}}}, "structure": {"cell": {"a": 5.02, "b": 6.524, "c": 6.723, "alpha": 109.74, "beta": 99.63, "gamma": 105.07}, "sites": [["Ag", "2i", 0.107, 0.0437, 0.2701], ["Ni", "2i", 0.3383, 0.7519, 0.8725], ["As", "2i", 0.3264, 0.6044, 0.3062], ["O", "2i", 0.0612, 0.3733, 0.3008], ["O", "2i", 0.186, 0.7241, 0.1451], ["O", "2i", 0.2901, 0.0449, 0.9511], ["O", "2i", 0.3946, 0.459, 0.7708], ["O", "2i", 0.4433, 0.7982, 0.5741]], "relaxed_in": "r²SCAN+U (U = 2.4 eV on Ni)", "starting_structure": "a calculated one from the Open Quantum Materials Database"}, "ground_state": {"method": "r²SCAN+U", "program": "our DFT code", "energy_above_hull_meV_per_atom": 120, "magnetic_order": "antiferromagnetic"}, "notes_on_the_results": {"notes": ["By Löwdin's projections, As's p orbital along the axis of Vzz holds 0.66 electrons, and the two across it 0.66 each on average. These counts move charge from anions to cations, so they compare only between sites with like neighbours, and to about 0.03 electron. In our tests an imbalance of under 0.2 electron followed the gradient poorly.", "Where the asymmetry is near 1, Vzz's sign and axis say little.", "The remaining notes are on the crystal's structure and ground state.", "The electrons with a U may settle in several states, and this is the lowest that a search found in this cell.", "The crystal has moments on Ag, which has no U, and in our tests on such compounds the gap in r²SCAN+U was typically a third of HSE06's."]}, "run_times": {"this_property": ["Our DFT code, r²SCAN+U single point with electric field gradients (32 atoms, 120 k-points, spin-polarised): 2.5 min on 16 vCPUs (AMD EPYC).", "Our DFT code, r²SCAN+U single point (32 atoms, 120 k-points, spin-polarised): 2.7 min on 16 vCPUs (AMD EPYC).", "Together these used 84 vCPU-minutes."]}}